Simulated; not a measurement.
{"formula": "LuNi2B2C", "space_group": "I4/mmm", "property": "the elastic constants, and the bulk, shear and Young's moduli", "method": {"name": "small strains, starting from the crystal as relaxed in BLYP", "program": "our DFT code", "run_in": "BLYP", "as_run": ["Our DFT code strained the relaxed crystal, in BLYP."], "in_general": "The cell is strained slightly along each independent direction, its atoms are relaxed, and the elastic constants are read from the stresses, in the ground state's own method and magnetic order. The moduli are Hill's means for a dense polycrystal at 0 K. They say how a perfect crystal gives at first, and nothing of when it yields or breaks. Our DFT code, VASP or ABINIT gives the forces and stresses, and our own scripts fit the constants to them. Outside our DFT code they also relax the atoms, and they correct VASP's stress for its cutoff."}, "notes": ["Our DFT code strained the relaxed crystal, in BLYP."], "values": {"bulk_modulus_in_GPa": 171, "shear_modulus_in_GPa": 68, "Young's_modulus_in_GPa": 180}, "structure": {"cell": {"a": 3.52, "c": 10.639}, "sites": [["Lu", "2a", 0, 0, 0], ["Ni", "4d", 0, 0.5, 0.25], ["B", "4e", 0, 0, 0.36], ["C", "2b", 0, 0, 0.5]], "relaxed_in": "BLYP", "starting_structure": "a calculated one from the Materials Project"}, "notes_on_the_results": {"notes": ["Elastic constants in GPa (atoms relaxed under strains of about 2%, x along a and y in the plane of a and b): C₁₁ = 255, C₁₂ = 138, C₁₃ = 118, C₃₃ = 282, C₄₄ = 50.5, C₆₆ = 117.", "A polycrystal, by Hill's mean: bulk modulus 171 GPa, shear modulus 68.0 GPa, Young's modulus 180 GPa, Poisson's ratio 0.32."]}, "run_times": {"this_calculation": ["Our DFT code, BLYP relaxation in a fixed cell for the elastic constants, 4 runs (6 atoms, 19×19×19 k-mesh, 4 steps): 41 s to 2.6 min each on 16 vCPUs, summing to 5.5 min."]}}